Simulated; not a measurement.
{"formula": "Ca6RhAg2", "space_group": "P-62m", "property": "electric field gradients and quadrupole couplings", "method": {"name": "r²SCAN", "program": "dft", "known_error": "In our tests on 74 crystals, 83 quadrupole couplings of various elements lay typically 10% from the measured ones, and within 25% four times in five, though small ones can be far off."}, "notes": ["The gradients are for atoms at rest. Vzz is the tensor's principal value of largest size. A coupling is the size of eQVzz/h, for the isotope's tabulated quadrupole moment Q (Stone, IAEA, INDC(NDS)-0833, 2021). A site's number counts its element's sites in the structure's order."], "caution": "Some of these results are doubtful; see the notes after them.", "values": {"sites": {"Ca1": {"Vzz_1e21_V_per_m2": 0.77, "asymmetry": 0.58, "Vzz_axis": "at right angles to c (towards a neighbouring Rh)", "isotope": "43Ca", "quadrupole_coupling_size_MHz": 0.762, "highest_NQR_line_MHz": 0.157}, "Ca2": {"Vzz_1e21_V_per_m2": 1.05, "asymmetry": 0.03, "Vzz_axis": "at right angles to c", "isotope": "43Ca", "quadrupole_coupling_size_MHz": 1.04, "highest_NQR_line_MHz": 0.223}, "Rh": {"Vzz_1e21_V_per_m2": 5.7, "asymmetry": 0.0}, "Ag": {"Vzz_1e21_V_per_m2": 0.6, "asymmetry": 0.0}}}, "structure": {"cell": {"a": 8.253, "c": 4.335}, "sites": [["Ca", "3f", 0.4025, 0, 0], ["Ca", "3g", 0.7576, 0, 0.5], ["Rh", "1a", 0, 0, 0], ["Ag", "2d", "1/3", "2/3", 0.5]], "relaxed_in": "r²SCAN", "starting_structure": "a guess, made by putting other elements into another crystal's structure, and relaxing or resizing it with learned potentials"}, "ground_state": {"method": "r²SCAN", "program": "dft", "energy_above_hull_meV_per_atom": 0, "magnetic_order": "none"}, "notes_on_the_results": {"notes": ["At Rh and Ag, a coarser mesh of k-points may change the gradient by up to a quarter, or by 0.04 × 10²¹ V/m² where it is small."]}, "run_times": {"this_property": ["r²SCAN single point with electric field gradients (9 atoms, 1,900 k-points): 22 s on 16 vCPUs (AMD EPYC).", "r²SCAN single point with electric field gradients (9 atoms, 960 k-points): 42 s on 4 vCPUs (AMD EPYC).", "Together these used 8.7 vCPU-minutes."]}}